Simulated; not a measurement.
{"formula": "SnO", "space_group": "Cmce", "property": "second-order optical susceptibility", "method": {"name": "the symmetry of the structure as r²SCAN+rVV10 relaxed it, within 0.03 Å", "program": "dft", "known_error": "It is exact for that structure, but the relaxation can lose a weak distortion, and can't find one that the starting structure's symmetry forbids."}, "notes": ["The values leave out spin–orbit coupling.", "The remaining notes are on the crystal's structure and ground state.", "The gap in r²SCAN+rVV10 is typically 20 to 30% too narrow, by our tests."], "caution": "The crystal's structure or ground state is in some doubt; see the notes after the results.", "values": {"powder_d_pm_per_V": 0.0, "largest_d_with_pump_and_harmonic_polarised_alike_pm_per_V": 0.0}, "structure": {"cell": {"a": 4.508, "b": 5.163, "c": 12.143}, "sites": [["Sn", "8f", 0, 0.1799, 0.1142], ["O", "8f", 0, 0.2209, 0.9392]], "relaxed_in": "r²SCAN+rVV10", "starting_structure": "a calculated one from the Materials Project"}, "ground_state": {"method": "r²SCAN+rVV10", "program": "dft", "energy_above_hull_meV_per_atom": 191, "magnetic_order": "none"}, "notes_on_the_results": {"notes": ["It is zero, since the crystal has an inversion centre.", "The remaining notes are on the crystal's structure and ground state.", "The crystal's relaxation began in space group Cmc2_1 with 8 atoms in the primitive cell, and ended within 0.03 Å of the higher symmetry of space group Cmce.", "Another structure of this formula, a measured one (COD 1100021) in space group P4/nmm, lies 152 meV per atom below the crystal."]}}